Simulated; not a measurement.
{"formula": "Ag2ZnSnS4", "space_group": "I-42m", "property": "surface energy and band edges", "of": {"face": "(1 1 0)", "termination": "half a plane of Ag2S2, with ZnSnS2 at 1.96 Å beneath it as cut"}, "method": {"name": "r²SCAN on a slab, with HSE06 for the band edges that are marked so", "program": "dft", "known_error": "In our tests on ten faces, ionisation energies were on average 0.4 eV off in HSE06 and 0.8 in r²SCAN, and up to 1.1 and 1.7 too low (MgO), and seven faces' affinities 0.3 and 0.4 eV off on average, and up to 0.9 and 1.2; the surface energy is untested."}, "notes": ["The cut leaves half of one plane on each side, and a face that ends in a whole plane can have very different values.", "The cut breaks 8.5 Ag–S (2.55 Å) and 4.2 Zn–S (2.35 Å) bonds per nm², for the two new faces together.", "The slab is bare and stoichiometric. A learned potential (PET-OMat) chose its cut and starting positions, from which r²SCAN relaxed it, with its middle held. A reconstruction may have been missed.", "The values leave out spin–orbit coupling.", "The remaining notes are on the crystal's structure and ground state.", "A real form can lie above another if it is made at high pressure or temperature. DFT can also misrank two forms, as r²SCAN puts rutile above anatase, and hcp Co above bcc.", "r²SCAN puts Cu's and Ag's filled d levels too high, so such a compound's gap is typically 0.6 to 1.1 eV too narrow, and can close."], "caution": "Some of these results are doubtful; see the notes after them.", "structure": {"cell": {"a": 5.48, "c": 12.211}, "sites": [["Ag", "4d", 0, 0.5, 0.25], ["Zn", "2a", 0, 0, 0], ["Sn", "2b", 0, 0, 0.5], ["S", "8i", 0.2443, 0.2443, 0.1145]], "relaxed_in": "r²SCAN", "starting_structure": "a calculated one from the Materials Project", "slab": {"atoms": 40, "thickness_A": 19.4, "surface_cell": {"a": 7.23, "b": 7.23, "gamma": 115.2}}}, "values": {"surface_energy_J_per_m2": 0.46, "ionisation_energy_eV": 6.15, "electron_affinity_eV": 5.47, "ionisation_energy_hse06_eV": 6.62, "electron_affinity_hse06_eV": 5.27, "gap_at_face_eV": 0.67, "tensile_surface_stress_averaged_over_directions_N_per_m": 0.4, "outer_atoms_move_out_from_slab_middle_A": {"Ag": -0.62, "S": 0.17}}, "ground_state": {"method": "r²SCAN", "program": "dft", "energy_above_hull_meV_per_atom": 20, "magnetic_order": "none"}, "notes_on_the_results": {"notes": ["Relaxing moves Ag atoms by up to 1.1 Å, so the values are of a face that has rearranged, and may no longer end as it was cut.", "The remaining notes are on the crystal's structure and ground state.", "The crystal lies 20 meV per atom above another structure of this formula, one from Alexandria in space group I-4."]}, "run_times": {"this_property": ["The learned potential PET-OMat, first guess at the structure, which DFT may not use (8 atoms): 8 s on 4 vCPUs (Intel Xeon).", "The learned potential PET-OMat, screening and relaxations of candidate slabs, 3 runs (at most 128 atoms): from 31 s (1 face) to 3.1 min (13 faces) on 16 vCPUs (Intel Xeon), summing to 4.3 min.", "r²SCAN relaxation in a fixed cell, 10 runs (cell with vacuum): from 76 s (24 atoms, 20 k-points, 7 steps) to 1.8 h (80 atoms, 12 k-points, 28 steps) on 16 vCPUs (AMD EPYC), summing to 2.7 h.", "r²SCAN single point, 14 runs: from 26 s (48 atoms, 6 k-points, cell with vacuum) to 6.0 min (80 atoms, 12 k-points, cell with vacuum) on 16 vCPUs (AMD EPYC), summing to 26 min.", "r²SCAN single point, 9 runs: from 9 s (8 atoms, 6×6×6 k-mesh) to 1.8 min (24 atoms, 16 k-points, cell with vacuum) on 4 vCPUs, summing to 5.3 min.", "r²SCAN single point (80 atoms, 48 k-points, cell with vacuum): 5.7 min on 32 vCPUs (AMD EPYC).", "r²SCAN single point with band energies, 5 runs (cell with vacuum): from 2.5 min (32 atoms, 36 k-points, bands at 28 k-points) to 20 min (80 atoms, 12 k-points, bands at 17 k-points) on 16 vCPUs, summing to 42 min.", "r²SCAN single point with band energies, 2 runs (8 atoms, bands at 1 k-point): 5 s (75 k-points) and 7 s (147 k-points) on 4 vCPUs (AMD EPYC).", "HSE06 single point with band energies (8 atoms, 75 k-points, bands at 1 k-point): 45 s on 16 vCPUs (Intel Xeon).", "HSE06 single point, 5 runs (cell with vacuum): from 3.8 min (24 atoms, 9 k-points) to 4.0 h (48 atoms, 6 k-points) on 16 vCPUs, summing to 4.9 h.", "Together these used 144 vCPU-hours.", "These runs were for 5 cuts of its faces together."]}}